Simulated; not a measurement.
{"material": "P4/mmm FePt(101) on Pm-3m TiIr₃(111)", "family": "joints between two conductors", "design": {"substrate": "TiIr3", "film": "FePt", "fit": 1}, "method": "One abrupt interface between two stoichiometric slabs in vacuum, at 0 K, with the film strained to the substrate. Indices are on the axes of each space group's standard setting. Each crystal was relaxed beforehand in r²SCAN+rVV10 in VASP. The learned potential PET-MAD ranked its faces and endings, and with D3 chose the arrangement, and but for magnetic metals and some other magnets set the film's thinning and inner displacements and each slab's far face, which DFT holds as they are. r²SCAN+rVV10 in our DFT code (PAW, 480 eV, dipole correction) relaxed up to 6 Å on each side of the interface, and the same atoms of each slab alone, for up to three pairs of endings. The values are those of the pair with the highest work of separation less the cost of its two cuts, which is the potential's less what the bare slabs gain in DFT.", "check_against_measurements": {"summary": "The works were compared with published values for 30 pairs. The 6 pairs of solid elements, whose values rest on estimated surface energies, were 0.27 J/m² off (root mean square), but the 24 of a metal on a carbide, nitride or boride, mostly measured as liquid drops and then raised by 28% (the median by which the solid metals' calculated surface energies exceed their liquids' measured surface tensions), were 1.3 J/m² too high on average, and their differences hardly beat predicting none (1.15 against 1.26 J/m²). The work functions of 41 faces, nearly all of elements, were 0.31 eV off, and 0.11 eV too low on average. Works between other compounds, and the distance, are unchecked. About a fifth of the library was added after this comparison: most of its magnets, ordered alloys and semimetals, every crystal of over 24 atoms, and those with Pr, Nd or a noble gas.", "properties": {"work of separation": {"bar": "missed, with an error in a change of 1.18 J/m², against a bar of 0.45 and 1.44 for predicting no change", "least_change_taken_as_resolved": "1.45 J/m²"}, "contact potential": {"bar": "missed, with an error in a change of 0.41 eV, against a bar of 0.30 and 0.82 for predicting no change", "least_change_taken_as_resolved": "0.45 eV"}}}, "warnings": ["Nothing tests how far the two crystals would react in time, or whether this interface could be grown. Other faces, endings or oxygen contents can give very different values."], "substrate": {"formula": "TiIr3", "space_group": "Pm-3m", "lattice_lengths_A": [3.841, 3.841, 3.841], "face": "(111)", "cells_in_the_ending": 1, "outer_planes_before_relaxing": "TiIr₃, TiIr₃ at 2.2 Å", "on_the_relaxed_bare_face": "each element's outermost atom lies at a depth of 0.0 Å for Ir and 0.0 Å for Ti", "bare_work_function_eV": 5.11}, "film": {"formula": "FePt", "space_group": "P4/mmm", "lattice_lengths_A": [2.727, 2.727, 3.709], "face": "(101)", "cells_in_the_ending": 1, "outer_planes_before_relaxing": "FePt, FePt at 2.2 Å", "on_the_relaxed_bare_face": "each element's outermost atom lies at a depth of 0.0 Å for Fe and 0.1 Å for Pt", "note": "The lattice lengths are the unstrained crystal's, and the bare levels the strained film's.", "bare_work_function_eV": 4.91}, "fit": "2 cells of FePt(101) on 1 of TiIr₃(111), with [1-1-1] along [10-1], in 25.6 Å² and 48 atoms; the film is strained by +2.2% and −0.4% in the plane and −1.0% along its normal", "values": {"work_of_separation_J_per_m2": 4.94, "shortest_distance_across_A": 2.59, "contact_potential_eV": -0.2}, "standard_errors": {}, "definitions": {"work_of_separation_J_per_m2": "The energy to part the interface into two relaxed slabs, with the film still strained.", "shortest_distance_across_A": "The shortest distance between an atom of the substrate and one of the film.", "contact_potential_eV": "The film's work function less the substrate's, on the bare faces that join."}, "search": ["the learned potential PET-MAD, with D3's dispersion, relaxed 32 placings, and has a work of separation of 6.20 J/m² for this one", "TiIr₃ ends, before relaxing and in one cell of its face, in TiIr₃, TiIr₃ at 2.2 Å", "FePt ends, before relaxing and in one cell of its face, in FePt, FePt at 2.2 Å", "FePt's (101) is (111) on the fcc-like axes that are often used for it", "the potential has no spin, and was given Cr in place of Fe", "in the search, ferromagnetic FePt kept its bulk's structure throughout"], "other_endings": [], "bonding": "shortest distance across 2.59 Å (Fe–Ir, the film's atom first); contacts within 1.17 times their covalent radii and 0.7 Å of both atoms' shortest: Fe–Ir 19.6 per nm² at 2.59–2.66 Å, Pt–Ir 15.7 per nm² at 2.70–2.79 Å, Pt–Ti 7.8 per nm² at 2.76 Å, Fe–Ti 3.9 per nm² at 2.85 Å", "structure": {"cell_A": [[5.432, 0.0, 0.0], [-2.716, 4.704, 0.0], [0.0, 0.0, 38.4]], "symbols": "Ti Ir Ir Ir Ti Ir Ir Ir Ti Ir Ir Ir Ti Ir Ir Ir Ti Ir Ir Ir Ti Ir Ir Ir Fe Pt Fe Pt Fe Pt Fe Pt Fe Pt Fe Pt Fe Pt Fe Pt Fe Pt Fe Pt Fe Pt Fe Pt", "substrate_atoms": 24, "positions_from_the_learned_potential_A": [[2.72, 1.57, 7.26], [-1.34, 3.91, 7.17], [-0.0, 1.58, 7.17], [1.34, 3.91, 7.17], [-0.01, 3.14, 9.28], [4.08, 0.78, 9.34], [2.72, 3.14, 9.34], [1.36, 0.78, 9.34], [0.0, 0.0, 11.56], [1.36, 2.35, 11.56], [2.72, 0.0, 11.56], [-1.36, 2.35, 11.56], [2.72, 1.57, 13.73], [-1.36, 3.92, 13.78], [0.0, 1.57, 13.78], [1.36, 3.92, 13.78], [0.01, 3.14, 15.98], [4.08, 0.79, 15.99], [2.72, 3.13, 15.99], [1.36, 0.79, 16.0], [0.0, 0.0, 18.1], [1.35, 2.33, 18.25], [2.7, 0.0, 18.25], [-1.34, 2.36, 18.19], [2.42, 1.4, 31.23], [-0.29, 1.4, 31.23], [3.85, 2.22, 29.06], [-0.22, 4.57, 29.06], [-0.15, 3.05, 26.88], [3.93, 0.7, 26.88], [2.64, 1.52, 24.71], [-0.08, 1.52, 24.71], [4.07, 2.35, 22.53], [-0.01, 4.7, 22.53], [1.42, 0.82, 20.35], [4.14, 0.82, 20.35], [1.07, 3.75, 31.23], [-1.65, 3.75, 31.23], [2.5, 4.57, 29.06], [1.14, 2.22, 29.06], [1.21, 0.7, 26.88], [2.57, 3.05, 26.88], [1.28, 3.87, 24.71], [-1.43, 3.87, 24.71], [2.71, 4.7, 22.53], [1.35, 2.35, 22.53], [0.07, 3.17, 20.35], [2.78, 3.17, 20.35]], "relaxed_positions_A": [[2.72, 1.57, 7.26], [-1.34, 3.91, 7.17], [-0.0, 1.58, 7.17], [1.34, 3.91, 7.17], [-0.01, 3.14, 9.28], [4.08, 0.78, 9.34], [2.72, 3.14, 9.34], [1.36, 0.78, 9.34], [0.0, 0.0, 11.56], [1.36, 2.35, 11.56], [2.72, 0.0, 11.56], [-1.36, 2.35, 11.56], [2.72, 1.56, 13.75], [-1.36, 3.92, 13.78], [0.0, 1.56, 13.78], [1.37, 3.92, 13.77], [0.01, 3.13, 15.99], [4.08, 0.78, 15.99], [2.72, 3.13, 15.99], [1.36, 0.78, 16.0], [0.0, -0.01, 18.11], [1.36, 2.33, 18.21], [2.71, -0.0, 18.21], [-1.35, 2.35, 18.18], [2.49, 1.42, 31.27], [-0.23, 1.42, 31.27], [3.92, 2.25, 29.09], [-0.16, 4.6, 29.09], [-0.08, 3.07, 26.92], [3.99, 0.72, 26.92], [2.67, 1.53, 24.72], [-0.04, 1.54, 24.75], [4.04, 2.32, 22.6], [-0.03, 4.67, 22.54], [1.46, 0.83, 20.4], [4.18, 0.83, 20.42], [1.13, 3.77, 31.27], [-1.58, 3.77, 31.27], [2.56, 4.6, 29.09], [1.2, 2.25, 29.09], [1.27, 0.72, 26.92], [2.63, 3.07, 26.92], [1.32, 3.89, 24.73], [-1.4, 3.88, 24.75], [2.68, 4.68, 22.61], [1.32, 2.33, 22.55], [0.05, 3.15, 20.29], [2.82, 3.19, 20.42]], "largest_force_eV_per_A": 0.059}, "run_times": ["structure search with the learned potential PET-MAD and D3 (48 atoms): 95 s on 16 vCPUs (Intel Xeon).", "r²SCAN+rVV10 relaxation of a slab in our DFT code, 3 runs (24 to 48 atoms): 57 to 295 s each on 16 vCPUs (AMD EPYC, Intel Xeon).", "r²SCAN+rVV10 single point of a slab in our DFT code, 3 runs (24 to 48 atoms): 36 to 321 s each on 16 vCPUs (AMD EPYC)."]}